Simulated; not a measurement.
{"formula": "C", "space_group": "Fd-3m", "property": "quasiparticle band gap", "method": {"name": "G₀W₀ from r²SCAN, without phonons or spin–orbit coupling", "program": "dft", "known_error": "In our tests on 44 semiconductors without heavy atoms, none an oxide, G₀W₀ from r²SCAN missed the measured band gap by 0.15 eV on average, and was more often too wide."}, "notes": ["Excitons absorb light below this gap: by some tens of meV in a covalent semiconductor, by up to several tenths of an eV in an oxide, and by 1 to 4 eV where molecular ions or separate groups, such as NO₂⁻ or VO₄³⁻, hold them.", "The DFT code gives the quasiparticle levels, and our own scripts extrapolate them in plane waves and k-points and interpolate them onto a denser mesh of k-points.", "Coordinates of k are in the reciprocal axes of the conventional cell.", "The remaining notes are on the crystal's structure and ground state.", "A real form can lie above another if it is made at high pressure or temperature. DFT can also misrank two forms, as r²SCAN puts rutile above anatase, and hcp Co above bcc."], "caution": "The crystal's structure or ground state is in some doubt; see the notes after the results.", "values": {"band_gap_eV": 5.76, "gap_type": "indirect", "valence_top_at": "Γ", "conduction_bottom_at": "near k = (0.75, 0, 0)", "least_direct_gap_eV": 7.6, "least_direct_gap_at": "Γ", "numerical_error_eV": 0.06, "quasiparticle_weight_at_valence_top": 0.84, "quasiparticle_weight_at_conduction_bottom": 0.85, "gap_between_the_same_states_in_r²SCAN_eV": 4.37, "gap_between_the_same_states_with_bare_exchange_eV": 12.0}, "measured": ["The measured band gap is 5.47 eV, at an unstated temperature, on a single crystal, taken here to be of the form with space group Fd-3m (quoted by Kim et al., Nanomaterials, 2023).", "The measured least direct gap is about 7.3 eV, at liquid nitrogen temperature, by ultraviolet reflectance, on single crystals (Roberts, NASA technical report, 1967).", "Another published value of the least direct gap is 7.06 eV, extrapolated to 0 K, by spectroscopic ellipsometry, on type IIa diamond, or 7.14 eV by another analysis of the spectra (quoted by Ramírez et al., arXiv:0804.3547, 2008).", "A measured gap includes the effects of vibrations and of spin–orbit coupling, which usually narrow it, and an optical one is lower again by the exciton's binding. Where the gap is indirect, a value that isn't said to be direct or indirect may be the lowest direct gap.", "Measured: band gap 5.48 eV (diamond, 298 K).", "Measured: band gap 5.3 eV (diamond, 300 K).", "Measured: band gap 5.5 eV (diamond, 300 K).", "Measured: smallest direct gap 7.4 eV (diamond, 300 K).", "Measured: smallest direct gap 7.4 eV (diamond, 298 K).", "Measured: smallest direct gap 7.3 eV (diamond, Γ25'v to Γ15c)."], "structure": {"origin_choice": 2, "cell": {"a": 3.56}, "sites": [["C", "8a", 0.125, 0.125, 0.125]], "relaxed_in": "r²SCAN", "starting_structure": "a measured one from the Crystallography Open Database"}, "ground_state": {"method": "r²SCAN", "program": "dft", "energy_above_hull_meV_per_atom": 113, "band_gap_eV": 4.36, "magnetic_order": "none"}, "notes_on_the_results": {"notes": ["On 512 k-points, with the screening and the empty bands cut off at 100 eV, G₀W₀'s gap is an unconverged 5.42 eV. Extrapolating the mesh, from 216 and 512 points, changes that by +0.01 eV. Extrapolating the basis, by runs with harder PAW files and cutoffs of up to 600 eV on a coarser mesh, changes it by +0.33 eV. The numerical error is about ±0.06 eV, mostly from the basis.", "The remaining notes are on the crystal's structure and ground state.", "Another structure of this formula, a measured one (COD 1200018) in space group R-3m, whose strongest bonds, judged by their lengths, form layers, lies 113 meV per atom below the crystal."]}, "run_times": {"this_property": ["G₀W₀@r²SCAN quasiparticle energies with their ground state, 6 runs (2 atoms): from 1 s (3×3×3 k-mesh, 30 bands, 100 eV screening cutoff) to 11 s (3×3×3 k-mesh, 381 bands, 600 eV screening cutoff) on 4 vCPUs (Intel Xeon), summing to 37 s.", "r²SCAN single point with band energies (2 atoms, 9×9×9 k-mesh, bands at 12 k-points): 1 s on 4 vCPUs (Intel Xeon).", "Together these used 2.5 vCPU-minutes."]}}